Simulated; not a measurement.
{"material": "amorphous SiO₂/largely crystalline HfO₂ with an oxide layer of 75% Ac and 25% Gd", "family": "dipole layers between amorphous silica and largely crystalline hafnia", "design": {"dopant": "Gd", "codopant": "Ac", "share": 75}, "added_cations_1e14_per_cm2": {"Ac": 5.44, "Gd": 1.81}, "method": "Learned potentials made this structure. NEP89 quenched the two films, and PET-MAD relaxed them, and then, with every mass set to 25 u, melted the middle of the stack at 5000 K, held it at 3200 K for 4.5 ps, cooled it to 1400 K in 9 ps and then to 100 K, and relaxed it. r²SCAN in VASP at 420 eV (PAW, Γ point, dipole correction) then relaxed it for up to 12 steps, towards 0.12 eV/Å. Atoms tagged 0 stayed where the potentials put them, and those tagged 2 moved as one body. A threshold shift is the vacuum step of a blank, which is the same stack with a layer of HfO₂, less this stack's. The learned potential is poor for open 4f shells, so it melted Y in place of Gd, and only the DFT relaxation tells the two apart. There Gd is trivalent, with its 4f electrons held in the core, so their levels are left out of the gap. Our DFT code has no PAW file of Eu, Gd or Yb with 4f in the core, so VASP calculated these cells. The undoped ones are our DFT code's.", "check_against_measurements": "This method missed its check: for six elements, differences between mean shifts were 0.32 V off, where 0.25 was allowed and predicting no change gives 0.44. That supports a large change's direction, and not its size. The other quantities are unchecked. No measured shift was compared for Ac. Measured with Gd alone, in other stacks: about −0.35 V from a cap of unknown dose, though +0.11 V without the gate's silicon overlayer (Caraveo-Frescas et al., Applied Physics Letters, 2012).", "limits": "There is no silicon channel, gate metal or fixed charge, and the layer was put at the interface by hand. The potentials have no explicit long-range electrostatics. PET-MAD's energies favour large dipoles more than r²SCAN's do, so it probably exaggerates differences between layers. The slab's free faces can set its gap. The melt's height is fixed by an assumed volume for each oxide, which the added thickness mostly repeats.", "note": "This is one small glass. Its step scatters from glass to glass by 0.6 to 1.2 V, depending on the layer, so only the mean of many is a prediction. A state's shares are of its weight inside VASP's PAW spheres, and another division would give other shares.", "zero_of_the_shifts": "The blank only adds HfO₂ to HfO₂, which should shift nothing, yet its vacuum step lies 0.26 ± 0.05 V from that of the stack with no layer, for an unknown cause. So the zero of these shifts is unsure by about that much, and those from the blank were mostly more negative than the measured ones.", "threshold_shift_of_all_cells_V": {"mean": -0.62, "standard_error": 0.065, "cells": 128, "mean_from_the_stack_with_no_layer": -0.355}, "r2SCAN": {"vacuum_step_hafnia_less_silica_eV": -1.538, "slab_gap_eV": 4.04, "highest_filled_state_shares": {"Si": 0.01, "O": 0.96, "Hf": 0.0, "Ac": 0.0, "Gd": 0.02}, "lowest_empty_state_shares": {"Si": 0.0, "O": 0.15, "Hf": 0.84, "Ac": 0.01, "Gd": 0.0}, "threshold_shift_V": 0.271, "largest_force_left_eV_per_angstrom": 0.247, "dopants": {"Ac": {"effective_coordination_number": 5.83, "oxygen_bond_angstrom": 2.543, "share_of_its_oxygens_on_Si": 0.34, "share_of_its_oxygens_on_Hf": 0.72}, "Gd": {"effective_coordination_number": 5.34, "oxygen_bond_angstrom": 2.284, "share_of_its_oxygens_on_Si": 0.25, "share_of_its_oxygens_on_Hf": 0.75}}, "Si_O_Si_bridges": 44, "oxygens_on_one_Si": 8, "O_O_bonds": 0}, "structure_from_the_learned_potentials": {"cell_angstrom": [10.5, 10.5, 30.0], "elements": "Si O Si O O O O O O Si O O Si O O O Si O O O Si O O O Si O O O O O Si O Si Si Si Si Si Si O O O O O Si Si O O O Si O O Si O Si Si O O Si O Si O O O O Si O O O O O Si O O O O Hf O O O O Hf O O Hf O Hf Hf O O O O O Hf O Hf O Hf O Hf Hf Hf O Hf O Hf O Hf O Hf O O Hf O O Hf O Hf O O O O O O Hf Hf Hf Hf O O O O Hf O O O O O O O O O Hf O O Ac Ac Ac Ac O O O O Gd O Ac O O Ac O Gd O O O O", "tags": "11010110011110111000000011111010111100011100100100101001100110111001000112222112122212121111211211121212221122211211221112111221122222221111221211111111111111111111", "positions_angstrom": [[8.47, 4.704, 13.465], [0.546, 3.822, 17.248], [9.562, 9.841, 6.716], [0.297, 6.443, 10.973], [8.583, 8.67, 6.108], [1.47, 3.317, 12.603], [0.178, 1.289, 11.55], [3.155, 3.699, 8.271], [9.185, 4.072, 6.011], [3.607, 6.967, 11.224], [2.241, 10.416, 10.616], [0.399, 9.042, 11.952], [8.012, 7.426, 9.688], [2.905, 9.26, 8.004], [3.75, 8.323, 10.326], [6.042, 3.419, 10.37], [2.591, 9.17, 9.593], [1.441, 1.63, 7.707], [7.373, 2.01, 6.191], [2.531, 6.176, 7.721], [7.741, 3.559, 6.642], [5.068, 5.57, 8.001], [2.299, 7.861, 5.78], [6.284, 1.317, 8.462], [1.18, 0.041, 11.886], [1.512, 2.892, 10.002], [9.221, 8.421, 10.092], [4.748, 4.225, 12.708], [7.92, 0.26, 13.096], [8.574, 0.166, 7.733], [7.424, 9.671, 14.279], [7.752, 3.458, 8.298], [6.202, 8.239, 12.022], [6.972, 2.467, 9.415], [5.891, 3.386, 12.021], [6.905, 0.685, 11.826], [7.122, 0.737, 7.206], [2.515, 6.272, 6.103], [0.587, 4.054, 7.727], [1.645, 0.153, 13.429], [6.094, 9.798, 11.522], [3.588, 5.731, 10.137], [2.121, 0.061, 5.803], [1.067, 1.28, 6.138], [9.544, 5.43, 10.958], [4.037, 5.784, 5.626], [10.129, 0.573, 5.803], [1.271, 8.267, 9.582], [3.575, 5.255, 8.555], [0.416, 9.106, 7.228], [5.843, 1.774, 12.429], [7.108, 8.424, 6.807], [9.536, 3.632, 14.044], [5.492, 5.781, 6.44], [1.964, 9.177, 6.678], [6.97, 7.435, 10.893], [4.931, 7.245, 12.25], [1.657, 3.068, 8.443], [7.347, 8.009, 8.366], [0.635, 2.868, 11.34], [8.594, 5.896, 9.711], [6.373, 9.893, 6.648], [7.348, 3.756, 12.702], [2.554, 6.806, 12.425], [0.164, 8.023, 10.68], [0.985, 2.749, 5.429], [1.237, 5.369, 5.555], [7.648, 1.437, 10.576], [6.233, 7.219, 6.174], [6.572, 4.59, 6.114], [0.334, 4.105, 6.126], [8.904, 5.829, 12.41], [8.536, 9.187, 15.382], [2.249, 8.167, 22.751], [0.486, 3.234, 24.566], [3.998, 7.053, 23.037], [5.743, 5.647, 22.552], [0.418, 1.677, 20.893], [3.945, 1.458, 20.956], [7.502, 0.427, 24.503], [5.257, 0.582, 16.738], [3.994, 3.238, 24.564], [0.492, 0.424, 24.509], [3.991, 1.802, 23.039], [5.964, 3.771, 19.598], [0.498, 7.05, 23.044], [9.338, 5.543, 20.419], [7.49, 3.236, 24.562], [7.563, 1.306, 20.59], [5.07, 5.911, 15.77], [5.849, 9.418, 17.823], [9.862, 3.855, 10.96], [9.24, 4.386, 24.139], [8.806, 9.473, 19.003], [5.622, 5.656, 20.344], [2.236, 0.39, 22.554], [9.407, 0.321, 20.408], [4.063, 6.972, 20.833], [7.422, 2.551, 18.814], [2.24, 4.385, 24.139], [2.213, 0.371, 20.434], [5.742, 2.918, 22.744], [2.293, 5.852, 20.421], [3.99, 5.677, 24.505], [0.488, 1.8, 23.037], [4.004, 8.485, 24.566], [5.262, 4.448, 17.009], [7.472, 6.448, 20.847], [5.743, 4.387, 24.133], [7.497, 8.486, 24.564], [5.748, 8.17, 22.742], [1.469, 5.548, 16.644], [9.339, 6.491, 18.702], [9.241, 5.646, 22.558], [0.397, 2.952, 19.007], [0.81, 4.476, 20.21], [9.251, 9.638, 24.135], [9.251, 8.168, 22.75], [10.385, 6.521, 15.986], [7.441, 1.186, 17.254], [5.231, 2.627, 16.057], [0.502, 8.483, 24.571], [5.682, 6.209, 18.417], [3.989, 2.869, 19.437], [9.163, 10.487, 17.059], [7.493, 1.802, 23.033], [5.75, 9.635, 24.134], [2.508, 7.168, 15.639], [3.37, 9.553, 19.563], [5.745, 0.393, 22.552], [7.489, 5.679, 24.511], [7.498, 7.053, 23.038], [3.994, 0.427, 24.507], [2.239, 2.914, 22.754], [9.246, 0.393, 22.547], [2.234, 5.642, 22.556], [0.479, 6.88, 20.897], [3.598, 10.168, 16.407], [3.764, 4.461, 20.636], [5.333, 1.516, 18.656], [0.492, 5.675, 24.516], [2.249, 9.636, 24.139], [2.316, 4.523, 15.182], [9.24, 2.92, 22.746], [3.954, 8.023, 17.428], [0.842, 8.532, 14.705], [5.682, 9.996, 20.158], [8.015, 6.502, 16.67], [9.576, 1.422, 18.632], [1.975, 6.615, 18.488], [0.595, 9.651, 20.406], [3.525, 4.165, 17.924], [3.726, 5.669, 13.955], [7.724, 5.291, 14.75], [7.571, 2.446, 15.087], [6.922, 8.334, 13.497], [8.914, 3.742, 19.619], [1.152, 2.459, 14.711], [0.328, 9.318, 17.003], [0.24, 8.148, 18.891], [9.712, 1.27, 15.697], [6.303, 0.029, 15.05], [7.302, 3.996, 17.257], [2.185, 1.889, 19.007]]}, "structure_after_r2SCAN": {"cell_angstrom": [10.5, 10.5, 30.0], "elements": "Si O Si O O O O O O Si O O Si O O O Si O O O Si O O O Si O O O O O Si O Si Si Si Si Si Si O O O O O Si Si O O O Si O O Si O Si Si O O Si O Si O O O O Si O O O O O Si O O O O Hf O O O O Hf O O Hf O Hf Hf O O O O O Hf O Hf O Hf O Hf Hf Hf O Hf O Hf O Hf O Hf O O Hf O O Hf O Hf O O O O O O Hf Hf Hf Hf O O O O Hf O O O O O O O O O Hf O O Ac Ac Ac Ac O O O O Gd O Ac O O Ac O Gd O O O O", "tags": "11010110011110111000000011111010111100011100100100101001100110111001000112222112122212121111211211121212221122211211221112111221122222221111221211111111111111111111", "positions_angstrom": [[8.308, 4.627, 13.386], [0.106, 3.609, 17.168], [9.562, 9.841, 6.716], [0.217, 6.468, 10.961], [8.583, 8.67, 6.108], [1.514, 3.546, 12.609], [0.264, 1.404, 11.702], [3.155, 3.699, 8.271], [9.185, 4.072, 6.011], [3.501, 6.959, 11.194], [2.199, 10.436, 10.595], [0.318, 9.109, 11.926], [7.927, 7.361, 9.691], [2.905, 9.26, 8.004], [3.656, 8.295, 10.269], [5.928, 3.367, 10.27], [2.512, 9.177, 9.576], [1.441, 1.63, 7.707], [7.373, 2.01, 6.191], [2.531, 6.176, 7.721], [7.741, 3.559, 6.642], [5.068, 5.57, 8.001], [2.299, 7.861, 5.78], [6.284, 1.317, 8.462], [1.184, 0.052, 11.892], [1.536, 2.882, 10.005], [9.076, 8.384, 10.202], [4.569, 4.092, 12.566], [7.823, 0.162, 13.041], [8.574, 0.166, 7.733], [7.23, 9.551, 14.16], [7.752, 3.458, 8.298], [6.07, 8.157, 11.909], [6.962, 2.463, 9.402], [5.761, 3.321, 11.911], [6.848, 0.617, 11.755], [7.122, 0.737, 7.206], [2.515, 6.272, 6.103], [0.587, 4.054, 7.727], [1.688, 0.09, 13.418], [6.054, 9.73, 11.395], [3.536, 5.707, 10.124], [2.121, 0.061, 5.803], [1.067, 1.28, 6.138], [9.495, 5.419, 10.945], [4.037, 5.784, 5.626], [10.129, 0.573, 5.803], [1.148, 8.331, 9.564], [3.575, 5.255, 8.555], [0.416, 9.106, 7.228], [5.783, 1.708, 12.355], [7.108, 8.424, 6.807], [9.346, 3.513, 13.919], [5.492, 5.781, 6.44], [1.964, 9.177, 6.678], [6.763, 7.284, 10.772], [4.777, 7.239, 12.213], [1.657, 3.068, 8.443], [7.347, 8.009, 8.366], [0.7, 2.978, 11.37], [8.557, 5.855, 9.675], [6.373, 9.893, 6.648], [7.209, 3.752, 12.533], [2.37, 6.815, 12.316], [0.072, 8.049, 10.694], [0.985, 2.749, 5.429], [1.237, 5.369, 5.555], [7.633, 1.432, 10.562], [6.233, 7.219, 6.174], [6.572, 4.59, 6.114], [0.334, 4.105, 6.126], [8.805, 5.78, 12.385], [8.237, 9.023, 15.332], [1.8, 7.822, 22.558], [0.037, 2.888, 24.373], [3.549, 6.708, 22.845], [5.294, 5.302, 22.359], [-0.017, 1.375, 20.737], [3.506, 1.133, 20.778], [7.053, 0.082, 24.31], [4.889, 0.296, 16.481], [3.545, 2.892, 24.372], [0.043, 0.08, 24.316], [3.543, 1.457, 22.847], [5.547, 3.43, 19.521], [0.049, 6.705, 22.852], [8.893, 5.254, 20.244], [7.041, 2.891, 24.369], [7.141, 1.015, 20.445], [4.654, 5.6, 15.55], [5.514, 9.123, 17.532], [9.885, 3.863, 10.92], [8.791, 4.041, 23.946], [8.355, 9.224, 18.81], [5.171, 5.318, 20.172], [1.787, 0.045, 22.362], [8.979, 0.037, 20.217], [3.615, 6.638, 20.674], [7.006, 2.308, 18.626], [1.791, 4.04, 23.947], [1.78, 0.065, 20.227], [5.293, 2.573, 22.552], [1.852, 5.536, 20.264], [3.541, 5.332, 24.313], [0.039, 1.455, 22.844], [3.555, 8.14, 24.373], [4.821, 4.137, 16.78], [7.009, 6.125, 20.711], [5.294, 4.042, 23.941], [7.048, 8.141, 24.371], [5.299, 7.825, 22.55], [0.987, 5.354, 16.555], [8.781, 6.252, 18.596], [8.792, 5.301, 22.366], [-0.027, 2.685, 18.873], [0.358, 4.19, 20.077], [8.802, 9.293, 23.942], [8.802, 7.823, 22.558], [9.987, 6.525, 16.103], [7.047, 0.963, 17.071], [4.836, 2.341, 15.827], [0.054, 8.138, 24.379], [5.243, 5.881, 18.262], [3.589, 2.546, 19.26], [8.797, 10.323, 16.916], [7.044, 1.457, 22.84], [5.302, 9.29, 23.942], [2.106, 6.852, 15.528], [2.944, 9.276, 19.349], [5.296, 0.048, 22.359], [7.04, 5.334, 24.318], [7.049, 6.708, 22.846], [3.546, 0.082, 24.315], [1.79, 2.569, 22.561], [8.797, 0.048, 22.355], [1.785, 5.297, 22.363], [0.038, 6.576, 20.731], [3.243, 9.841, 16.12], [3.31, 4.142, 20.442], [4.913, 1.217, 18.42], [0.043, 5.33, 24.323], [1.8, 9.291, 23.947], [1.93, 4.238, 15.231], [8.791, 2.575, 22.553], [3.597, 7.687, 17.274], [0.755, 8.565, 14.727], [5.295, 9.742, 19.925], [7.488, 6.48, 16.535], [9.139, 1.186, 18.5], [1.571, 6.289, 18.351], [0.156, 9.375, 20.196], [3.158, 3.808, 17.774], [3.15, 5.272, 13.754], [7.508, 5.127, 14.677], [7.24, 2.33, 14.927], [6.846, 8.207, 13.344], [8.484, 3.464, 19.456], [0.825, 2.248, 14.614], [0.039, 9.304, 16.967], [-0.198, 7.848, 18.648], [9.344, 1.087, 15.544], [6.013, -0.136, 14.823], [6.826, 3.722, 17.126], [1.751, 1.616, 18.86]]}, "run_times": ["melt and quench of 2 cells with the learned potential PET-MAD, 64 runs (164 atoms): 2,941 to 5,178 s each on 4 vCPUs (AMD EPYC, Intel Xeon).", "r²SCAN relaxation in VASP, 128 runs (164 atoms): 1,108 to 4,688 s each on 16 vCPUs (AMD EPYC, Intel Xeon).", "HSE06 single point in VASP, 4 runs (164 atoms): 1,620 to 2,258 s each on 16 vCPUs (AMD EPYC, Intel Xeon)."]}